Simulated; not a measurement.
{"formula": "(C8H14N2)Br2", "space_group": "P-1", "property": "spin–orbit splittings at the band edges", "method": {"name": "r²SCAN with spin–orbit coupling", "program": "dft", "known_error": "In our tests on 11 semiconductors with no atom heavier than tellurium, r²SCAN's split-off energies were typically 5% under the measured ones (in Carrier and Wei, arXiv:cond-mat/0403409), while its gaps are usually too narrow, and its spin splittings have had only one test against measurement (Sakano et al., arXiv:1205.3005)."}, "notes": ["The bands, and so the gap, were made self-consistent with spin–orbit coupling, with no atom moved.", "The crystal has an inversion, which with time reversal keeps every level twofold, so no band's spins are split.", "Coordinates of k are in the reciprocal axes of the conventional cell.", "The remaining notes are on the crystal's structure and ground state.", "In a crystal of molecules, the gap in r²SCAN+rVV10 was typically 35 to 45% narrower than by G₀W₀ in our tests."], "values": {"r²SCAN_gap_without_the_coupling_eV": 3.89, "r²SCAN_gap_with_the_coupling_eV": 3.81, "valence_top_at": "near k = (0.03, −0.33, 0.19)", "conduction_bottom_at": "zone-boundary point k = (0, 0.5, 0)", "valence_spin_splitting_meV": 0, "valence_spin_splitting_coefficient_α_eV_Å": 0, "conduction_spin_splitting_meV": 0, "conduction_spin_splitting_coefficient_α_eV_Å": 0}, "structure": {"cell": {"a": 4.304, "b": 5.945, "c": 10.347, "alpha": 101.61, "beta": 100.13, "gamma": 96.54}, "sites": [["C", "2i", 0.039, 0.2371, 0.0553], ["C", "2i", 0.1193, 0.9189, 0.8848], ["C", "2i", 0.1573, 0.1566, 0.9409], ["C", "2i", 0.2499, 0.8344, 0.7617], ["H", "2i", 0.0863, 0.0274, 0.3635], ["H", "2i", 0.0733, 0.4218, 0.1003], ["H", "2i", 0.1195, 0.791, 0.5518], ["H", "2i", 0.1688, 0.3175, 0.3798], ["H", "2i", 0.2824, 0.278, 0.8946], ["H", "2i", 0.3117, 0.6603, 0.7563], ["H", "2i", 0.4585, 0.9547, 0.7593], ["N", "2i", -0.0121, 0.1788, 0.3651], ["Br", "2i", 0.3658, 0.7027, 0.3707]], "relaxed_in": "r²SCAN+rVV10", "starting_structure": "a measured one from the Crystallography Open Database"}, "ground_state": {"method": "r²SCAN+rVV10", "program": "dft", "energy_above_hull_meV_per_atom": 109, "magnetic_order": "none"}, "notes_on_the_results": {"notes": ["Without the coupling, neither edge is a threefold level that lies clear of the other bands, so no split-off energy is given.", "The remaining notes are on the crystal's structure and ground state.", "Its volume ends 5% smaller than in the measured structure from which it began. The calculation leaves out thermal and zero-point expansion."]}, "run_times": {"this_property": ["r²SCAN single point (26 atoms, 40 k-points): 9 s on 4 vCPUs (AMD EPYC).", "r²SCAN single point (26 atoms, 162 k-points): 8 s on 16 vCPUs (AMD EPYC).", "r²SCAN single point with band energies, 3 runs (26 atoms, 40 k-points): from 6 s (bands at 152 k-points) to 7 s (bands at 44 k-points) on 16 vCPUs (AMD EPYC), summing to 19 s.", "r²SCAN+SOC single point with band energies (26 atoms, 40 k-points, with a search for the band edges over many further k-points): 13 s on 16 vCPUs (AMD EPYC).", "Together these used 11 vCPU-minutes."]}}